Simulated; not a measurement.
{"formula": "ScAg2Zn6", "space_group": "Immm", "property": "relaxed structure and formation energy", "method": {"name": "r²SCAN", "program": "dft", "known_error": "On alloys and other crystals with few anions or none in our tests, it missed measured formation enthalpies by 0.05 eV per atom and volumes by 1.5% on average. Its competing phases and elements may have used any of our builds. Put on one zero, their energies agreed within 0.13 meV per atom in nine of ten, but about one magnetic run in fifty ended in another state."}, "notes": ["A learned potential took the relaxation's first steps, and DFT finished it. No distortion of lower symmetry was looked for, except any that an order of spins or orbitals brings, so the crystal may be unstable against one.", "The hull is built from a list of measured and predicted phases of these elements, in the same method. Most of those were relaxed by a learned potential and then loosely by DFT, which in a few left the potential's cell as it was.", "In our tests the cohesive energies of 22 transition metals missed by 0.4 eV per atom on average, and a compound carries its elements' errors in proportion.", "The states at the Fermi level are averaged over about 0.1 eV.", "A label such as Zn1 counts that element's sites, in the structure's order.", "The formation energy is relative to hcp Sc (ferromagnetic in r²SCAN, unlike the real metal; the moments lower that metal by about 40 meV per Sc atom), fcc Ag and hcp Zn.", "Our list of phases has no other structure of this formula, so none was compared."], "structure": {"cell": {"a": 3.018, "b": 7.395, "c": 13.044}, "sites": [["Sc", "2a", 0, 0, 0], ["Ag", "4j", 0.5, 0, 0.3544], ["Zn", "4h", 0, 0.1723, 0.5], ["Zn", "8l", 0, 0.3224, 0.3259]], "relaxed_in": "r²SCAN", "before_relaxation": {"source": "a calculated one from the Alexandria database", "space_group": "Immm", "cell": {"a": 3.055, "b": 7.441, "c": 13.301}, "sites": [["Sc", "2a", 0, 0, 0], ["Ag", "4j", 0.5, 0, 0.3546], ["Zn", "4h", 0, 0.174, 0.5], ["Zn", "8l", 0, 0.3236, 0.3264]]}}, "values": {"formation_energy_eV_per_atom": -0.112, "energy_above_hull_meV_per_atom": 86, "cohesive_energy_eV_per_atom": 2.18, "band_gap_eV": 0.0, "states_at_fermi_level_per_eV_per_atom": 0.36, "unenhanced_sommerfeld_coefficient_mJ_per_K2_per_mol_of_atoms": 0.86, "density_g_per_cm3": 7.45, "volume_Å3_per_atom": 16.17, "magnetic_order": "none", "dimensions_of_bonding": 3, "is_polar": false, "nearest_neighbours_Å": {"Zn–Zn": 2.53, "Ag–Zn": 2.69, "Sc–Zn": 2.85}, "neighbours": {"Sc": "12 Zn (4 at 2.85 and 8 at 3.03 Å) and 2 Sc at 3.02 Å", "Ag": "10 Zn (2 at 2.69, 4 at 2.74 and 4 at 2.85 Å) and 2 Ag at 3.02 Å", "Zn1": "5 Zn (2 at 2.53, 1 at 2.55 and 2 at 3.02 Å), 4 Ag at 2.74 Å and 2 Sc at 2.85 Å", "Zn2": "6 Zn at 2.53 to 3.02 Å, 3 Ag (1 at 2.69 and 2 at 2.85 Å) and 2 Sc at 3.03 Å"}, "lowest_mixture_of_other_formulas": [{"formula": "Sc3Zn17", "space_group": "Im-3", "share_of_atoms": 0.741, "formation_energy_eV_per_atom": -0.263, "structure_is_from": "the Materials Project"}, {"formula": "Ag", "share_of_atoms": 0.148}, {"formula": "Ag2Zn", "space_group": "P-62m", "share_of_atoms": 0.111, "formation_energy_eV_per_atom": -0.038, "structure_is_from": "Alexandria"}], "energy_above_that_mixture_meV_per_atom": 86}, "notes_on_the_results": {"notes": ["No lower state came from starting with parallel or opposed spins."]}, "run_times": {"relaxation_and_ground_state": ["The learned potential PET-MAD, first guess at the structure, which DFT may not use (9 atoms): 14 s on 4 vCPUs (Intel Xeon).", "r²SCAN single point, 9 runs (9 atoms): from 9 s (384 k-points, light settings) to 21 s (640 k-points) on 4 vCPUs (AMD EPYC), summing to 1.9 min.", "r²SCAN single point, 4 runs (18 atoms, spin-polarised, light settings): from 10 s (120 k-points) to 41 s (160 k-points) on 16 vCPUs, summing to 86 s.", "r²SCAN relaxation (9 atoms, 320 k-points, 5 steps): 17 s on 16 vCPUs (AMD EPYC).", "r²SCAN single point with band energies (9 atoms, 320 k-points, bands at 267 k-points): 13 s on 16 vCPUs (AMD EPYC).", "Together these used 39 vCPU-minutes."]}}